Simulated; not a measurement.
{"formula": "Cs3AsS4", "space_group": "Pnma", "property": "point defect", "of": {"defect": "S vacancy", "site": ["S", "4c", 0.2129, 0.25, 0.746]}, "method": {"name": "HSE06 supercell at one k-point, with the atoms held where r²SCAN+rVV10 left them after a search in PBEsol, and corrected for its size", "program": "VASP 6.6.1, with our DFT code for the band gap and the permittivities, and pydefect 0.10.1 for the correction", "known_error": "Seven anion vacancies' levels were 0.5 eV from measured ones on average."}, "notes": ["The remaining notes are on the crystal's structure and ground state.", "The gap in r²SCAN+rVV10 is typically 20 to 30% too narrow, by our tests."], "caution": "Some of these results are doubtful; see the notes after them.", "values": {"host_band_gap_eV": 3.47, "stable_charges": [2, 1, 0], "further_charges_may_be_stable": true, "transition_levels": [{"charges": "+2/+1", "above_valence_band_eV": 0.26, "below_conduction_band_eV": 3.21}, {"charges": "+1/0", "above_valence_band_eV": 1.01, "below_conduction_band_eV": 2.46}]}, "structure": {"cell": {"a": 9.691, "b": 11.579, "c": 9.68}, "sites": [["Cs", "4c", 0.1577, 0.25, 0.0938], ["Cs", "8d", 0.0373, 0.5391, 0.2956], ["As", "4c", 0.2255, 0.25, 0.522], ["S", "4c", 0.018, 0.25, 0.4343], ["S", "4c", 0.2129, 0.25, 0.746], ["S", "8d", 0.1682, 0.5948, 0.9551]], "relaxed_in": "r²SCAN+rVV10", "starting_structure": "a calculated one from the Alexandria database"}, "ground_state": {"method": "r²SCAN+rVV10", "program": "our DFT code", "energy_above_hull_meV_per_atom": 0, "magnetic_order": "none"}, "notes_on_the_results": {"notes": ["From another starting structure this defect rearranged the whole cell, so a lower form exists, its energies are upper limits, and its levels may be wrong.", "Charges from +2 to 0 were calculated, in a supercell of 64 atoms whose images lie 13.7 Å apart. There, at one mean-value k-point, away from Γ, VASP relaxed seven defect structures with PBEsol, and then, with r²SCAN+rVV10, the best at each charge that the defect held. A relaxation stops, often at its first step in the second functional, once it is predicted to gain under 4 meV more in the first or 8 meV in the second, and that gain is counted. One that runs out of steps may have up to 50 meV left. The size correction (after Kumagai and Oba) uses a static permittivity of 6.5 to 8.5 by axis. Of three sites it is on the one that is lowest at a charge of +2, by 0.12 and 0.13 eV in PBEsol. Its other charges were started only there, and on another site its levels may differ.", "VASP then ran HSE06 on three of the defect's structures and on the perfect cell, with the atoms held. Those are the states that were stable in r²SCAN or might become so, and the hybrid hasn't tested any other charge. The valence-band top is the perfect cell's highest level, moved by r²SCAN's step from its k-point to the true top, and the gap of 3.5 eV is HSE06's by our DFT code.", "As the Fermi level rises through the gap, the defect's charge goes from +2 to +1, then 0. (+2/+1) lies 0.26 eV above the valence-band top and 3.21 eV below the conduction-band bottom. (+1/0) lies 1.01 eV above the valence-band top and 2.46 eV below the conduction-band bottom. No negative state was found to be stable in the gap.", "Counting from the valence-band top, the study from r²SCAN+rVV10's energies, in the same gap, has (+2/+1) at 0.19 eV; (+1/0) at 0.97 eV.", "At a charge of +2, its nearest As (at first 2.17 Å away) moves about 0.5 Å outwards. At a charge of +1, with one unpaired electron and 98% of the atoms' spin on one As and three S, its nearest As (at first 2.17 Å away) moves about 0.05 Å outwards. At a charge of 0, its nearest As (at first 2.17 Å away) moves about 0.2 Å inwards.", "No run was made at a negative charge, since the search stops where PBEsol shows no level of the defect's own for more electrons, so such a state isn't ruled out. That near the valence-band top, and at so high a charge, (+2/+1) may not lie in the gap at all, given the error of the correction for the cell's size.", "In the study in r²SCAN, the last hole at a charge of +2 is bound hardly more deeply, if at all, than one that traps itself in the perfect crystal, which gains 0.51 eV with its self-interaction avoided. So it may belong or pass to the host, and that charge may not be stable. HSE06 often makes so wide a gap too narrow, by a few tenths of an eV or, in the widest, by over 2 eV, so levels may lie further from one edge or both than is given, and one just inside the true gap may be missed.", "The remark that a lower form exists rests on a run at a charge of −2, beyond the charges that were calculated here. So a further charge may be stable, but that doesn't show a lower form at any of these."]}, "run_times": {"this_property": ["Our DFT code, r²SCAN single point (32 atoms, 8 k-points): 21 s on 4 vCPUs (Intel Xeon).", "Our DFT code, r²SCAN single point (32 atoms, 36 k-points): 8 s on 16 vCPUs (AMD EPYC).", "Our DFT code, r²SCAN single point with band energies, 3 runs (32 atoms): from 9 s (3×3×3 k-mesh, bands at 4 k-points) to 41 s (8 k-points, bands at 46 k-points) on 16 vCPUs, summing to 64 s.", "Our DFT code, HSE06 single point (32 atoms, 4 k-points): 92 s on 32 vCPUs (Intel Xeon).", "Our DFT code, r²SCAN DFPT Γ-point phonons, permittivity and Born charges with their ground state (32 atoms, 3×3×3 k-mesh, further k-points of its own for the field's response): 3.9 min on 16 vCPUs (Intel Xeon).", "pydefect, finite-size charge corrections, 10 runs: 1 to 3 s each on 4 vCPUs (AMD EPYC), summing to 20 s.", "Its runs, timed or not, include those on the perfect crystal, and the semilocal search for the defect's structures."]}}